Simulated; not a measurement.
{"formula": "Cd2Sb2O7", "space_group": "Fd-3m", "property": "large polarons", "method": {"name": "r²SCAN, by Fröhlich's model and Feynman's solution of it, from the band masses, the Born charges and the vibrations at Γ", "program": "dft", "known_error": "In our tests on six simple semiconductors and halides, the electrons' coupling lay within 20% of the value that follows from measurements in five (listed by Devreese, arXiv:cond-mat/0004497) and was half of it in CuCl (whose measured phonon we took from memory), and holes, edges of d or f bands and compounds of Pb, Bi or Po weren't tested."}, "notes": ["Spin–orbit coupling is left out. Where an edge is made of the levels of Sb, other than s levels, it can change that carrier's mass severalfold, and the other values change with the mass.", "Masses are in electron masses, at the polar phonons' energy from each band edge, and α is the Fröhlich coupling. The model leaves out short-range forces, which can trap a carrier whatever its α.", "Here k is in the reciprocal vectors of the cell that is given.", "The remaining notes are on the crystal's structure and ground state.", "The gap of an oxide of Zn, Cd, In or tetravalent Sn in r²SCAN is often half the real one."], "caution": "Some of these results are doubtful; see the notes after them.", "structure": {"origin_choice": 2, "cell": {"a": 10.299}, "sites": [["Cd", "16c", 0, 0, 0], ["Sb", "16d", 0.5, 0.5, 0.5], ["O", "8a", 0.125, 0.125, 0.125], ["O", "48f", 0.4271, 0.125, 0.125]], "relaxed_in": "r²SCAN", "starting_structure": "a calculated one from the Materials Project"}, "values": {"electron_frohlich_coupling": 1.23, "electron_polaron_binding_meV": 73, "electron_polaron_mass_m_e": 0.29, "hole_frohlich_coupling": null, "hole_polaron_binding_meV": null, "hole_polaron_mass_m_e": null, "mean_longitudinal_polar_phonon_meV": 58}, "ground_state": {"method": "r²SCAN", "program": "dft", "energy_above_hull_meV_per_atom": 0, "magnetic_order": "none"}, "notes_on_the_results": {"notes": ["ε∞ is 4.23 and ε₀ is 13.3, and 1/ε∞ − 1/ε₀, as a mean over directions, is 0.162. The longitudinal polar modes that screen most lie between 33 and 97 meV.", "Electrons, at Γ: the conductivity mass is 0.23, and α uses ⟨√m⟩² = 0.23. Summed over the polar modes, α is 1.23, and with a mean phonon of 58 meV the length √(ħ/2mω) is 16.9 Å. The polaron is bound by 72.6 meV, and its mass is 0.29.", "Holes, at a point near k = (0.45, 0.45, 0.09): the conductivity mass is 4.9, and α uses ⟨√m⟩² = 6.5. Summed over the polar modes, α is 6.57, and with a mean phonon of 58 meV the length √(ħ/2mω) is 3.2 Å. The polaron is bound by 435 meV, and its mass is 210. With the band's anisotropy, the coupling adds to the polaron's mass, to first order, as α = 9.51 would in a round band. By direction and band, the masses run from about 1.8 to 100 or more, so one mass stands for them only roughly. The polaron's binding and mass are unsure, since so strongly coupled a carrier may well trap itself and hop, which a large polaron's model doesn't describe. None of these numbers for the holes counts as a value, since in some directions their band turns back short of the energy at which its mass is fitted, so that the fitted masses jump from one direction to the next.", "Each band within 0.12 eV of an edge is calculated out to 0.4 Å⁻¹ from it, and interpolated smoothly between the calculated directions. The conductivity mass is from the carriers' mean squared speed in those bands, by Boltzmann's weights. Their kT is set to two fifths of the phonons' energy, so that a parabolic band's current would be carried at that energy.", "For the coupling and the range of masses, a band is taken as a parabola in each direction, which understates α and the polaron's mass where it flattens further out. Where it doesn't reach the phonons' energy, the parabola is fitted where it comes nearest to that, and is rough. In the coupling, a split-off band counts by its Boltzmann factor at 300 K, or is left out if it's over 0.04 eV away and flat in some direction. A polaron's mass is the conductivity mass times the factor that Feynman's whole solution gives for the ellipsoid that best fits its band.", "With so narrow a calculated gap, ε∞ and a light band's mass can be far off, and the polarons' values with them."]}, "run_times": {"this_property": ["r²SCAN DFPT Γ-point phonons, permittivity and Born charges with their ground state (22 atoms, 5×5×5 k-mesh, further k-points of its own for the field's response): 1.7 min on 16 vCPUs (AMD EPYC).", "r²SCAN single point with band energies, 2 runs (22 atoms, 4×4×4 k-mesh): 10 s (bands at 49 k-points) and 18 s (bands at 204 k-points) on 16 vCPUs (AMD EPYC).", "r²SCAN single point with band energies (22 atoms, 4×4×4 k-mesh, bands at 1 k-point): 7 s on 4 vCPUs (Intel Xeon 6975P-C).", "Together these used 35 vCPU-minutes."]}}